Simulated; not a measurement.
{"material": "Co₂Si on AlN(0001)", "family": "contacts to nitride semiconductors", "design": {"semiconductor": "AlN", "face": "(0001)", "contact": "Co2Si"}, "method": "Our DFT code. The contact is strained by up to 7% to fit the semiconductor's face, in up to eight orientations. For each, the learned potential PET-MAD searches where the two crystals end and how their outer atoms lie. Cells are ranked by its interface energy plus its energy for straining 1 nm of the contact. The lowest four, of those within 0.4 J/m² of the lowest, are relaxed in r²SCAN with PAW at 480 eV. Each alternates semiconductor and contact, with no vacuum and two interfaces, which are searched separately. Unless the face is polar, its barrier is the mean of the two. The electrostatic potential in the semiconductor's middle places the bulk's HSE06 band edges against r²SCAN's Fermi level, and the result is the mean over the cells. A cell's k-mesh is shifted to leave out the zone's centre and its other high-symmetry points, so that r²SCAN's narrow gap holds the Fermi level back less. VASP supplied the edges' small steps from the k-mesh to the true extrema, and the valence edge's rise by spin–orbit coupling.", "check_against_measurements": {"summary": "This method failed its comparison with measurements on such contacts. Against published electron barriers of 13 contacts on GaN and AlN, it was 1.16 eV off (root mean square), though studies of n-type and p-type layers differ by more than that among themselves. Within one study, the difference between two contacts was 1.00 eV off, which is worse than the 0.42 eV of predicting none. AlGaN₂, BN, most compounds and interface energies are unchecked. That comparison came before the search was made to favour stoichiometric faces, and a rerun of most of its cases was still worse than predicting none. The calculated gaps of GaN and AlN are 3.15 and 5.61 eV, against a measured 3.43 (Liu et al., MRS Proceedings) and 6.02 (Physical Review B 82, 075208, 2010). So these values are this method's, and aren't known to be a real contact's.", "properties": {}}, "no_result": "1 of its 1 cells gave no result, as their electrons didn't reach self-consistency, their distances or energies were impossible, or their runs were lost.", "run_times": ["structure search with the learned potential PET-MAD (272 atoms): 1,482 s on 16 vCPUs (AMD EPYC).", "r²SCAN relaxation in our DFT code (272 atoms): 13,824 s on 16 vCPUs (Intel Xeon).", "a step, with no result: 16,371 s on 60 vCPUs (AMD EPYC)."]}